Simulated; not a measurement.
{"subject": "Diffusion of one Ir adatom at an A step (with a square microfacet) of Pd(111)", "series": ["Adatoms at an A step (with a square microfacet) of Pd(111), in which the adatom changes", "Ir adatoms at an A step (with a square microfacet) of metals' close-packed faces, in which the substrate's metal changes"], "substrate": "The cell has Pd₈₀ and one adatom, in 10.96 × 11.30 Å at 90°, and is 24.4 Å high. It was cut from the fcc crystal (a = 3.875 Å in PBEsol), with close-packed rows along x, and its lowest 40 atoms are held. The slab is the vicinal (3 2 2) face, whose straight steps have no kinks and lie only four or five rows apart. The clean slab was relaxed in each semilocal method, also from one random shake, which found nothing lower by over 0.02 eV. No other reconstruction was tried, whatever the real face does.", "method": {"PBEsol": "Plane-wave PAW in the DFT code, with a cutoff of 420 eV (the middle of a smooth one), 3 × 3 k-points centred on Γ, Gaussian smearing of 0.15 eV extrapolated to zero, and a dipole correction. Spin is collinear, with a free moment. Each site and saddle is converged to 0.03 eV/Å on DFT's own forces, and each saddle's DFT curvature along its path is negative or nearly zero, unless a doubt says otherwise. Forces had an SCF tolerance of 1e-6 eV an atom, which is looser than the default. Each energy had the default, and the program's search for lower electronic states. In a magnetic slab that search keeps the order of the slab's moments.", "r²SCAN+rVV10": "Converged in the same way at its own lattice constant (+0.4%), with a cutoff of 570 eV. PBEsol's points didn't give its barriers, so it had a search of its own, from those paths.", "RPBE": "Converged in the same way at its own lattice constant (+2.7%), with a cutoff of 420 eV. It had a search of its own, from PBEsol's paths. Its search took in a site that another search had found, and that proved lower in this method.", "search": "The learned potential PET-MAD-S v1.6.0, corrected to this case's 37 PBEsol points, proposed the structures. From 19 unlike places it found 9 sites and traced 7 paths between sites, and 3 exchanges with one surface atom, of which DFT followed the lowest if it came within about 0.6 eV of the hops. Every energy here is DFT's, but which sites a saddle joins, and the stability of each point in other directions, rest on that corrected potential.", "left_out": "The energies have no zero-point or thermal part, and no spin–orbit coupling. The cell is neutral, and the surface has no defects but those named."}, "known_errors": ["Against 5 measured barriers along steps, r²SCAN+rVV10's median error is 35% (0.27 eV), and against 10 measured Ehrlich–Schwoebel barriers it is 0.15 eV (120% of their mean size), with 0.68 eV the worst. PBEsol's are 39% and 136%, and RPBE's 30% and 98%. Always guessing the median measured value would err by 18% and 0.05 eV (44%), so both miss our marks. It was noticed afterwards that one measured descent probably counts from a trap at the step's brink. Counted so, r²SCAN+rVV10's median error falls to 0.10 eV (85%), which still misses. Real steps have kinks, at which descent can be easier. On flat faces, mostly of metals, r²SCAN+rVV10's barriers have a median error of 26% against 87 measurements, which misses our mark of 20%.", "Against 26 measured adsorption energies of metal atoms, nearly all on metals, r²SCAN+rVV10's median error is 26% (0.53 eV; always guessing the measured median gives 15%), and it binds too strongly in 21. That misses our mark of 10%.", "A harder search from other starts, begun on another potential, was made for 7 random cases of this sort (1 slower one had not ended, and may do worse). It changed none of 27 barriers by over 0.03 eV, and 1 more had a value in only one of the searches. Rearranged structures are only met by chance, and it met one over 0.1 eV below the usual search's lowest in none of those cases.", "In 4 random cases at steps, one more layer with a finer k-mesh and more vacuum changed barriers by a mean of 0.02 eV (4% of their mean size) and at most 0.05 eV, and adsorption energies by a mean of 0.01 eV (1% or less of their mean size) and at most 0.01 eV. It changed one case's Ehrlich–Schwoebel barriers by more, from +0.09 to -0.06 eV by a hop, and from -0.07 to -0.16 by exchange. Wider terraces weren't tried. "], "meanings": "An adsorption energy is from the clean slab and the free atom, and is negative where the atom binds. The terrace's hop runs along the step, between the first and second rows behind the edge's own. A barrier for descending counts from the lowest site at the brink, or from the terrace's if the brink has none. An Ehrlich–Schwoebel barrier is the descent's saddle less that of the terrace's hop. In an exchange the adatom takes the place of an atom of the edge, and pushes it out to the step's foot. Exchange on the terrace and along the foot isn't covered, though on some (100) faces it is the terrace's easier move.", "doubts": ["Some of these results are doubtful; see the notes after them."], "energies_eV": {"barrier for hopping on the terrace": {"PBEsol": 0.07, "r²SCAN+rVV10": 0.084, "RPBE": 0.08}, "barrier for hopping along the step's foot": {"PBEsol": 0.855, "r²SCAN+rVV10": 0.716, "RPBE": 0.683}, "barrier for descending by a hop": {"PBEsol": 0.878, "r²SCAN+rVV10": 0.725, "RPBE": 0.676}, "Ehrlich–Schwoebel barrier, by a hop": {"PBEsol": 0.679, "r²SCAN+rVV10": 0.64, "RPBE": 0.55}, "barrier for descending by exchange": {"PBEsol": 0.006, "r²SCAN+rVV10": 0.022}, "Ehrlich–Schwoebel barrier, by exchange": {"PBEsol": -0.193, "r²SCAN+rVV10": -0.063, "RPBE": -0.127}, "energy at the step's foot, from the terrace": {"PBEsol": -1.475, "r²SCAN+rVV10": -1.315, "RPBE": -1.095}, "adsorption energy at the step's foot": {"PBEsol": -6.494, "r²SCAN+rVV10": -5.764, "RPBE": -4.803}, "adsorption energy in the rearranged structure": {"PBEsol": -7.207}}, "not_found": ["RPBE has no barrier for descending by exchange, as it puts the saddle's structure 0.001 eV below the site's."], "agreement_between_methods": ["The barrier for hopping along the step's foot spans 0.172 eV among these 3 methods, or 23% of their mean size.", "The adsorption energy at the step's foot spans 1.691 eV among these 3 methods, or 30% of their mean size.", "Of descent by a hop and descent by exchange, descent by exchange is lower in PBEsol and r²SCAN+rVV10.", "They agree on the sign of each energy that more than one of them gives."], "rates_per_second": {"about": "At 25, 100, 250 and 400 °C, for crossing one copy of that saddle from the site that its barrier counts from, by transition-state theory with no tunnelling or recrossing. Every method takes PBEsol's prefactors, which treat the adatom alone, on a held slab, as a quantum harmonic oscillator. The prefactors haven't been checked against measurements, and an error of 0.1 eV in a barrier changes a rate 49-fold at 25 °C and 5.6-fold at 400 °C.", "hopping on the terrace": {"prefactor": "2.3e12, 2.3e12, 2.2e12, 2.2e12 (from vibrations of 2.6, 2.7 and 4.3 THz at the site, and 3.3 and 4.2 THz across the saddle)", "note": "The barrier is under 3 kT from 25 °C in PBEsol, and from 100 °C in r²SCAN+rVV10 and RPBE. The motion is then no longer by separate hops, and the rate is only a scale.", "PBEsol": "1.5e11, 2.6e11, 4.8e11, 6.7e11", "r²SCAN+rVV10": "8.6e10, 1.7e11, 3.5e11, 5.3e11", "RPBE": "1.0e11, 1.9e11, 3.8e11, 5.7e11", "fastest_over_slowest": "1.7, 1.5, 1.4, 1.3"}, "hopping along the step's foot": {"prefactor": "3.3e12, 3.3e12, 3.3e12, 3.3e12 (from vibrations of 3.2, 3.6 and 3.8 THz at the site, and 3.3 and 4.1 THz across the saddle)", "PBEsol": "1.2e-2, 9.4e0, 1.9e4, 1.3e6", "r²SCAN+rVV10": "2.6e0, 7.1e2, 4.2e5, 1.4e7", "RPBE": "9.5e0, 2.0e3, 8.7e5, 2.5e7", "fastest_over_slowest": "8.1e2, 2.1e2, 45, 19"}, "descending by a hop": {"prefactor": "2.0e12, 2.0e12, 2.0e12, 2.0e12 (from vibrations of 2.0, 3.8 and 4.1 THz at the site, and 3.5 and 4.3 THz across the saddle)", "PBEsol": "2.9e-3, 2.8e0, 7.0e3, 5.3e5", "r²SCAN+rVV10": "1.1e0, 3.2e2, 2.1e5, 7.5e6", "RPBE": "7.5e0, 1.5e3, 6.2e5, 1.7e7", "fastest_over_slowest": "2.6e3, 5.3e2, 88, 33"}, "descending by exchange": {"prefactor": "2.3e12, 2.3e12, 2.2e12, 2.2e12 (assumed to be that for hopping on the terrace, so these rates may be tenfold off or more)", "note": "The barrier is under 3 kT from 25 °C in PBEsol and r²SCAN+rVV10. The motion is then no longer by separate hops, and the rate is only a scale.", "PBEsol": "1.8e12, 1.9e12, 2.0e12, 2.0e12", "r²SCAN+rVV10": "9.6e11, 1.1e12, 1.4e12, 1.5e12", "fastest_over_slowest": "1.9, 1.6, 1.4, 1.3"}}, "sites_and_saddles_in_PBEsol": {"terrace site": {"nearest_neighbours_A": "2 Pd at 2.43, 1 Pd at 2.44", "distance_beyond_the_edge's_row_A": -3.87, "height_over_the_edge's_row_A": 1.84, "most_displaced_atom_of_the_slab": "Pd, by 0.19 Å", "adatom's_Bader_charge_e": 0.0, "adatom's_Hirshfeld_moment_muB": 1.4, "cell's_moment_muB": 5.83, "change_in_the_work_function_eV": -0.24, "atoms_around_the_adatom_A": "Ir 0.00 0.00 0.00; Pd -1.50 0.47 -1.86; Pd 1.50 0.46 -1.86; Pd 0.00 -2.03 -1.35; Pd 0.00 2.69 -2.28; Pd -2.73 -1.89 -1.41; Pd 2.74 -1.89 -1.41"}, "saddle on the terrace": {"energy_over_the_terrace_site_eV": 0.07, "nearest_neighbours_A": "1 Pd at 2.40, 1 Pd at 2.41, 1 Pd at 2.53", "distance_beyond_the_edge's_row_A": -3.24, "height_over_the_edge's_row_A": 1.8, "most_displaced_atom_of_the_slab": "Pd, by 0.29 Å", "adatom's_Bader_charge_e": 0.0, "adatom's_Hirshfeld_moment_muB": 1.61, "cell's_moment_muB": 7.89, "change_in_the_work_function_eV": -0.23, "adatom's_rough_share_of_the_motion_along_the_path": 0.61, "atoms_around_the_adatom_A": "Ir 0.00 0.00 0.00; Pd -1.16 -1.48 -1.50; Pd 0.47 1.19 -2.04; Pd 1.73 -1.23 -1.38; Pd -2.29 0.98 -1.86; Pd 0.37 -3.60 -1.11; Pd 3.16 1.06 -1.95; Pd 0.36 -0.97 -3.80"}, "site at the brink": {"energy_over_the_terrace_site_eV": -0.13, "nearest_neighbours_A": "1 Pd at 2.39, 1 Pd at 2.40, 1 Pd at 2.60, 1 Pd at 2.65", "distance_beyond_the_edge's_row_A": -0.99, "height_over_the_edge's_row_A": 1.59, "most_displaced_atom_of_the_slab": "Pd, by 0.61 Å", "adatom's_Bader_charge_e": -0.02, "adatom's_Hirshfeld_moment_muB": 1.25, "cell's_moment_muB": 4.61, "change_in_the_work_function_eV": -0.14, "atoms_around_the_adatom_A": "Ir 0.00 0.00 0.00; Pd -0.76 -1.83 -1.34; Pd 0.98 1.21 -1.84; Pd -1.80 0.94 -1.63; Pd 2.05 -1.16 -1.22; Pd 0.81 -1.07 -3.57; Pd -3.34 -1.30 -1.34; Pd -0.50 3.33 -2.20; Pd 3.64 1.06 -1.75"}, "saddle of the descent by a hop": {"energy_over_the_terrace_site_eV": 0.748, "nearest_neighbours_A": "2 Pd at 2.36", "distance_beyond_the_edge's_row_A": 0.95, "height_over_the_edge's_row_A": 1.54, "most_displaced_atom_of_the_slab": "Pd, by 0.19 Å", "adatom's_Bader_charge_e": -0.02, "adatom's_Hirshfeld_moment_muB": 1.71, "cell's_moment_muB": 5.77, "change_in_the_work_function_eV": -0.12, "adatom's_rough_share_of_the_motion_along_the_path": 0.95, "atoms_around_the_adatom_A": "Ir 0.00 0.00 0.00; Pd 1.56 0.61 -1.67; Pd -1.56 0.61 -1.67; Pd 0.00 2.85 -2.03; Pd 1.38 -1.50 -3.34; Pd -1.38 -1.50 -3.34; Pd 0.00 0.81 -3.91"}, "saddle of the descent by exchange": {"energy_over_the_terrace_site_eV": -0.124, "nearest_neighbours_A": "1 Pd at 2.39, 1 Pd at 2.41, 1 Pd at 2.59, 1 Pd at 2.61", "distance_beyond_the_edge's_row_A": -0.88, "height_over_the_edge's_row_A": 1.49, "most_displaced_atom_of_the_slab": "Pd, by 0.80 Å", "adatom's_Bader_charge_e": -0.02, "adatom's_Hirshfeld_moment_muB": 1.25, "cell's_moment_muB": 4.58, "change_in_the_work_function_eV": -0.12, "adatom's_rough_share_of_the_motion_along_the_path": 0.32, "atoms_around_the_adatom_A": "Ir 0.00 0.00 0.00; Pd -0.87 -1.85 -1.23; Pd 0.99 1.33 -1.75; Pd -1.80 1.05 -1.55; Pd 2.10 -1.04 -1.15; Pd 0.82 -0.95 -3.47; Pd -3.37 -1.16 -1.24; Pd -0.48 3.45 -2.12; Pd -1.88 -0.96 -3.53; Pd 3.65 1.19 -1.68"}, "site at the step's foot": {"energy_over_the_terrace_site_eV": -1.475, "nearest_neighbours_A": "2 Pd at 2.49, 2 Pd at 2.55, 1 Pd at 2.58", "distance_beyond_the_edge's_row_A": 2.2, "height_over_the_edge's_row_A": -0.22, "most_displaced_atom_of_the_slab": "Pd, by 0.16 Å", "adatom's_Bader_charge_e": -0.01, "adatom's_Hirshfeld_moment_muB": 0.45, "cell's_moment_muB": 1.97, "change_in_the_work_function_eV": -0.02, "atoms_around_the_adatom_A": "Ir 0.00 0.00 0.00; Pd 1.48 0.08 -2.00; Pd -1.48 0.08 -2.00; Pd -1.38 2.13 -0.17; Pd 1.38 2.13 -0.17; Pd 0.00 -2.20 -1.35; Pd 0.00 2.42 -2.49; Pd 2.75 -2.25 -1.48; Pd -2.75 -2.25 -1.48"}, "saddle along the step's foot": {"energy_over_the_terrace_site_eV": -0.621, "nearest_neighbours_A": "1 Pd at 2.40, 1 Pd at 2.54, 2 Pd at 2.56", "distance_beyond_the_edge's_row_A": 2.8, "height_over_the_edge's_row_A": -0.28, "most_displaced_atom_of_the_slab": "Pd, by 0.35 Å", "adatom's_Bader_charge_e": 0.0, "adatom's_Hirshfeld_moment_muB": 1.02, "cell's_moment_muB": 5.09, "change_in_the_work_function_eV": -0.04, "adatom's_rough_share_of_the_motion_along_the_path": 0.72, "atoms_around_the_adatom_A": "Ir 0.00 0.00 0.00; Pd 0.00 0.71 -2.29; Pd 0.00 2.53 -0.23; Pd -1.37 -1.65 -1.40; Pd 1.37 -1.65 -1.40; Pd -2.74 0.65 -1.92; Pd 2.74 0.65 -1.92; Pd -2.74 2.72 -0.25; Pd 2.75 2.72 -0.25; Pd 0.00 -4.00 -1.06; Pd 0.00 -1.34 -3.92; Pd -1.38 3.02 -2.54; Pd 1.39 3.02 -2.54"}, "rearranged structure": {"energy_over_the_terrace_site_eV": -2.189, "nearest_neighbours_A": "2 Pd at 2.56, 1 Pd at 2.59, 1 Pd at 2.61, 1 Pd at 2.63, 1 Pd at 2.66, 1 Pd at 2.67, 1 Pd at 2.69", "distance_beyond_the_edge's_row_A": -0.05, "height_over_the_edge's_row_A": -0.14, "most_displaced_atom_of_the_slab": "Pd, by 2.52 Å, with its neighbours 1 Ir at 2.56, 1 Pd at 2.58, 2 Pd at 2.67, 1 Pd at 2.78 Å", "adatom's_Bader_charge_e": -0.02, "adatom's_Hirshfeld_moment_muB": 0.0, "change_in_the_work_function_eV": -0.06, "atoms_around_the_adatom_A": "Ir 0.00 0.00 0.00; Pd 1.37 0.20 -2.15; Pd 1.18 -2.19 0.61; Pd -1.42 0.21 -2.16; Pd -1.36 2.22 -0.20; Pd 1.33 2.26 -0.21; Pd -2.65 -0.09 0.17; Pd -0.13 -2.13 -1.61; Pd 2.68 -0.02 0.20; Pd -0.02 2.56 -2.57; Pd 2.74 -2.14 -1.55; Pd -2.82 -2.16 -1.52"}}, "clean_surface": {"work_function_eV": {"PBEsol": 5.22, "r²SCAN+rVV10": 5.1, "RPBE": 4.89}, "largest_Hirshfeld_moment_of_an_atom_muB": {"PBEsol": 0.0, "r²SCAN+rVV10": 0.48, "RPBE": 0.37}}, "free_atom": {"moment_muB": {"PBEsol": 3.0, "r²SCAN+rVV10": 3.0, "RPBE": 3.0}}, "notes_on_the_results": {"doubts": ["The search met a structure in which the atom has gone beneath the surface, or displaced or reacted with its atoms, and which is 0.71 eV lower in PBEsol, 0.57 eV lower in r²SCAN+rVV10 and 0.62 eV lower in RPBE. So any barriers are those of a metastable adatom. In PBEsol that structure is the exchange's end.", "The methods give the adatom unlike spins at its lowest site, with 0.5 μB in PBEsol, 2.0 μB in r²SCAN+rVV10 and 1.6 μB in RPBE.", "The clean slab is magnetic in r²SCAN+rVV10 (up to 0.48 μB on an atom) and RPBE (up to 0.37 μB on an atom), but not in PBEsol. That magnetism may be an error of the functional, which its values then carry."]}, "run_times": ["r²SCAN+rVV10 relaxation of a bulk metal in the DFT code (1 atoms): 9 s on 8 vCPUs (AMD EPYC).", "r²SCAN+rVV10 relaxation of a clean slab (80 atoms): 2,208 s on 16 vCPUs (AMD EPYC).", "PBEsol relaxation of a bulk metal in the DFT code (1 atoms): 7 s on 8 vCPUs (AMD EPYC).", "PBEsol relaxation of a clean slab, 2 runs (80 atoms): 190 to 697 s each on 16 vCPUs (Intel Xeon).", "search for sites and paths on the learned potential PET-MAD-S v1.6.0 (81 atoms): 407 s on 8 vCPUs (AMD EPYC).", "PBEsol single points that steer the search in the DFT code, 8 runs (81 atoms): 18 to 23 s each on one H100.", "search for sites and paths on the learned potential PET-MAD-S v1.6.0, corrected to the DFT points so far, 11 runs (81 atoms): 200 to 852 s each on 8 vCPUs (AMD EPYC, Intel Xeon).", "PBEsol points that settle a minimum, and its search for lower states, in the DFT code, 6 runs (81 atoms): 34 to 45 s each on one H100.", "PBEsol points that settle a saddle, and its search for lower states, in the DFT code, 5 runs (81 atoms): 39 to 68 s each on one H100.", "PBEsol single point of a clean slab, with the search for lower states, in the DFT code (80 atoms): 1,566 s on 16 vCPUs (Intel Xeon).", "PBEsol states of a free atom in the DFT code (1 atoms): 30 s on 8 vCPUs (AMD EPYC).", "PBEsol single points for the adatom's vibrations in the DFT code, 6 runs (81 atoms): 35 to 48 s each on one H100.", "r²SCAN+rVV10 single point of a clean slab, with the search for lower states, in the DFT code (80 atoms): 46 s on one H100.", "r²SCAN+rVV10 states of a free atom in the DFT code (1 atoms): 242 s on 8 vCPUs (AMD EPYC).", "r²SCAN+rVV10 points that settle a minimum, and its search for lower states, in the DFT code, 5 runs (81 atoms): 62 to 145 s each on one H100.", "r²SCAN+rVV10 points that settle a saddle, and its search for lower states, in the DFT code, 6 runs (81 atoms): 70 to 117 s each on one H100.", "r²SCAN+rVV10 single points that steer the search in the DFT code, 3 runs (81 atoms): 33 to 52 s each on one H100.", "RPBE relaxation of a bulk metal in the DFT code (1 atoms): 12 s on 8 vCPUs (AMD EPYC).", "RPBE relaxation of a clean slab, 2 runs (80 atoms): 157 to 721 s each on 16 vCPUs (AMD EPYC 9755).", "RPBE single point of a clean slab, with the search for lower states, in the DFT code (80 atoms): 716 s on 16 vCPUs (AMD EPYC 9755).", "RPBE states of a free atom in the DFT code (1 atoms): 49 s on 8 vCPUs (AMD EPYC).", "RPBE points that settle a minimum, and its search for lower states, in the DFT code, 6 runs (81 atoms): 38 to 54 s each on one H100.", "RPBE points that settle a saddle, and its search for lower states, in the DFT code, 5 runs (81 atoms): 46 to 59 s each on one H100.", "search for sites and paths on the learned potential PET-OMat-S v1.0.0, corrected to the DFT points so far, 4 runs (81 atoms): 118 to 467 s each on 8 vCPUs (AMD EPYC, Intel Xeon).", "RPBE single points that steer the search in the DFT code, 3 runs (81 atoms): 27 to 37 s each on one H100."]}